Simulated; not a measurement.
{"formula": "Ba5Au2O8", "space_group": "I4/mmm", "property": "lattice thermal conductivity", "of": {"temperature_K": 300}, "method": {"name": "the phonons' Boltzmann equation with three-phonon, four-phonon and isotope scattering, and wave-like tunnelling between branches, on forces from r²SCAN", "program": "The DFT code, phono3py 4.13 and FourPhonon 1.3, with our own scripts for the force constants", "known_error": "In our test of r²SCAN near 300 K on 44 crystals that are bonded in three dimensions, it lay typically 13% above single crystals' measured values and 50% above polycrystals', and one in ten was off by a factor of 2."}, "notes": ["The crystal is taken as perfectly ordered, and any mixing of its elements on one kind of site, as in a solid solution, would usually lower the conductivity, and greatly if their masses differ widely.", "The conductivity is a mean over directions, for the perfect lattice as it is at 0 K, whether or not that survives to this temperature.", "The force constants were fitted to the forces in 70 randomly displaced supercells, with Born charges found by perturbation theory with r²SCAN.", "The strongest bonds set the cubic forces' share, which says little of a loosely held atom.", "The carriers' medians are weighted by the heat that each mode carries, and that of the free path needn't be the product of the other two. These medians follow whichever modes still carry the heat, so more scattering can raise them.", "Branches are counted from the lowest at each wavevector.", "The phonons' mesh has 686 wavevectors, and a listed mode's share of the heat is that of all its equivalent wavevectors together. The modes nearest Γ also stand for the longer waves that the mesh misses, so their shares, and those of the lowest frequencies, depend on the mesh. The four-phonon rates are sampled at random, so the lifetime and share of a mode that is scattered mostly that way can be far off.", "Tunnelling between branches is in the conductivity, and is left out of the shares of the heat and of the medians.", "An element's sites are numbered in the order in which the structure lists them.", "Wavevectors q are in the reciprocal axes of the conventional cell.", "The values leave out spin–orbit coupling.", "The remaining notes are on the crystal's structure and ground state.", "In our tests on compounds of Rh, Ir, Pd, Pt or Au with oxygen or a halogen, the gap in r²SCAN was typically 30 to 50% narrower than HSE06's, which may itself be too wide."], "structure": {"cell": {"a": 8.662, "c": 7.01}, "sites": [["Ba", "2a", 0, 0, 0], ["Ba", "8h", 0.2775, 0.2775, 0], ["Au", "4d", 0, 0.5, 0.25], ["O", "16n", 0, 0.2647, 0.2352]], "relaxed_in": "r²SCAN", "starting_structure": "a calculated one, made by putting other elements into a structure from the Materials Project or the Crystallography Open Database and relaxing it with the learned potential PET-OMat"}, "values": {"conductivity_W_per_m_K": 2.4, "conductivity_by_axis_W_per_m_K": {"a": 2.2, "b": 2.2, "c": 2.7}, "isotopically_pure_conductivity_W_per_m_K": 2.4, "conductivity_in_100_nm_grains_W_per_m_K": 1.9, "conductivity_by_axis_within_one_100_nm_grain_W_per_m_K": {"a": 1.8, "b": 1.8, "c": 2.2}, "frequency_below_which_heat_is_carried_in_100_nm_grains_cm-1": {"50%": 66, "90%": 348}, "percent_of_heat_by_the_lowest_three_branches_in_100_nm_grains": 40, "lattice_thermal_diffusivity_mm2_per_s": 1.2, "isochoric_heat_capacity_MJ_per_m3_K": 2.05, "heat_carriers": {"median_free_path_nm": 8.9, "median_speed_km_per_s": 2.0, "median_lifetime_ps": 5.0, "percent_of_heat_capacity_that_carries_half_the_heat": 1.6}, "frequency_below_which_heat_is_carried_cm-1": {"50%": 49, "90%": 293}, "percent_of_heat_by_frequency_cm-1": {"0 to 50": 51, "50 to 100": 23, "100 to 150": 10, "150 to 200": 2, "200 to 250": 2, "250 to 300": 3, "300 to 350": 2, "350 to 400": 2, "400 to 450": 0, "450 to 500": 3, "over 500": 2}, "percent_of_heat_by_branch": {"1": 13, "2": 18, "3": 23, "4": 4, "5": 4, "6": 3, "7 to 45": 36}, "modes_that_carry_the_most_heat": [{"branch": 2, "at": "q = (1/7, 0, 0)", "equivalent_wavevectors": 4, "frequency_cm-1": 16, "speed_km_per_s": 2.8, "lifetime_ps": 85, "percent_of_heat": 4.9}, {"branch": 3, "at": "q = (0, 0, 1/7)", "equivalent_wavevectors": 2, "frequency_cm-1": 31, "speed_km_per_s": 4.3, "lifetime_ps": 51, "percent_of_heat": 4.7}, {"branch": 3, "at": "q = (1/7, 0, 0)", "equivalent_wavevectors": 4, "frequency_cm-1": 23, "speed_km_per_s": 4.0, "lifetime_ps": 38, "percent_of_heat": 4.6}, {"branch": 3, "at": "q = (1/7, 0, 1/7)", "equivalent_wavevectors": 8, "frequency_cm-1": 35, "speed_km_per_s": 3.9, "lifetime_ps": 16, "percent_of_heat": 3.6}, {"branch": 3, "at": "q = (1/7, 1/7, 0)", "equivalent_wavevectors": 4, "frequency_cm-1": 37, "speed_km_per_s": 4.5, "lifetime_ps": 25, "percent_of_heat": 3.2}, {"branch": 2, "at": "q = (1/7, 0, 1/7)", "equivalent_wavevectors": 8, "frequency_cm-1": 22, "speed_km_per_s": 2.5, "lifetime_ps": 23, "percent_of_heat": 2.1}, {"branch": 2, "at": "q = (1/7, 1/7, 1/7)", "equivalent_wavevectors": 8, "frequency_cm-1": 29, "speed_km_per_s": 2.7, "lifetime_ps": 22, "percent_of_heat": 2.1}, {"branch": 3, "at": "q = (1/7, 1/7, 1/7)", "equivalent_wavevectors": 8, "frequency_cm-1": 42, "speed_km_per_s": 3.8, "lifetime_ps": 12, "percent_of_heat": 2.1}], "heat_capacity_weighted_anharmonic_linewidth_percent_of_frequency": 3.3, "cubic_forces_at_classical_thermal_displacements_percent_of_harmonic": 18, "four_phonon_percent_of_heat_carrying_phonons_scattering": 15, "tunnelling_percent_of_conductivity": 13}, "ground_state": {"method": "r²SCAN", "program": "dft", "energy_above_hull_meV_per_atom": 0, "magnetic_order": "none"}, "notes_on_the_results": {"notes": ["The conductivity would be 20% higher without four-phonon scattering, and unchanged in the relaxation-time approximation.", "Our own correction for the longest sound waves, which phono3py's mesh samples poorly, gives 10% of the conductivity.", "The grains' walls are taken to scatter every phonon. The conductivity in grains includes 0.32 W/(m K) of tunnelling, which was calculated again with the walls' scattering added to the modes' widths. The values by axis within one grain include tunnelling.", "Tunnelling isn't calculated again for the mean values without four-phonon scattering and with one isotope of each element, but is held at 0.32 W/(m K).", "By the fitted force constants, the lowest optical mode at Γ is 61 cm⁻¹, moving the atoms mostly along c, with 98% of its kinetic energy on Ba (98% on Ba2); and the lowest mode of the waves that double the cell, at q = (1/2, 1/2, 0), is 35 cm⁻¹, moving the atoms mostly perpendicular to c, with 45% of its kinetic energy on Ba (45% on Ba2), 43% on Au and 12% on O. Under 40 cm⁻¹ the fit can be off by tens of cm⁻¹, and can hide a weak instability. A mode can be low because its atoms are heavy, so these shares needn't show which atom is held most loosely.", "A separate calculation of its harmonic spectrum, by frozen waves, found no imaginary mode at its own wavevectors."]}, "run_times": {"this_property": ["Drawing of randomly displaced supercells: 2 s on 4 vCPUs (AMD EPYC).", "r²SCAN single point, 74 runs: from 8 s (45 atoms, 9 k-points) to 32 s (75 atoms, 12 k-points) on 16 vCPUs, summing to 22 min.", "r²SCAN DFPT permittivity and Born charges with their ground state (15 atoms, 4×4×4 k-mesh, further k-points of its own for the field's response): 19 s on 16 vCPUs (AMD EPYC).", "phono3py and FourPhonon, phonon Boltzmann transport with three-phonon scattering and randomly sampled four-phonon processes, after a fit of force constants to given forces (15 atoms, 686 three-phonon q-points): 10 min on 16 vCPUs (Intel Xeon).", "Together these used 8.7 vCPU-hours."]}}